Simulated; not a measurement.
{"formula": "RbSeF5", "space_group": "Pnma", "property": "lattice thermal conductivity", "of": {"temperature_K": 300}, "method": {"name": "the phonons' Boltzmann equation with three-phonon, four-phonon and isotope scattering, and wave-like tunnelling between branches, on forces from r²SCAN", "program": "The DFT code, phono3py 4.13 and FourPhonon 1.3, with our own scripts for the force constants", "known_error": "In our tests near 300 K, some in PBEsol, crystals that were too anharmonic for this method or had imaginary modes came out at 0.3 to 4 times the measured value."}, "notes": ["The crystal is taken as perfectly ordered, and any mixing of its elements on one kind of site, as in a solid solution, would usually lower the conductivity, and greatly if their masses differ widely.", "An element's sites are numbered in the order in which the structure lists them.", "Wavevectors q are in the reciprocal axes of the conventional cell.", "The remaining notes are on the crystal's structure and ground state.", "The gap of a halide in r²SCAN is typically 25 to 35% too narrow, by our tests."], "caution": "Some of these results are doubtful; see the notes after them.", "values": {"conductivity_W_per_m_K": null}, "structure": {"cell": {"a": 10.01, "b": 6.083, "c": 7.75}, "sites": [["Rb", "4c", 0.1636, 0.25, 0.1379], ["Se", "4c", 0.0845, 0.25, 0.6394], ["F", "4c", 0.2524, 0.25, 0.6985], ["F", "8d", 0.071, 0.0336, 0.809], ["F", "8d", 0.1407, 0.0366, 0.4815]], "relaxed_in": "r²SCAN", "starting_structure": "a guess, made by putting other elements into another crystal's structure, and relaxing or resizing it with learned potentials"}, "ground_state": {"method": "r²SCAN", "program": "dft", "energy_above_hull_meV_per_atom": 0, "magnetic_order": "none"}, "notes_on_the_results": {"notes": ["The conductivity isn't settled, since at 300 K the calculated widths of its phonons are on average 11.9% of their frequencies, and we trust this perturbation theory only up to 8%. Without four-phonon scattering, whose calculated rates are unsure once they are so high, the mean width would be 5.3%. The fitted force constants give no imaginary phonon.", "The solution itself came to 0.59 W/(m K), as a mean over directions. That and the figures below may be far off, and count as no values. In our tests, crystals that were too anharmonic mostly came out at 0.4 to 0.9 times their measured conductivities, but CuI at 4 times. The force constants were fitted to the forces in 50 randomly displaced supercells, with Born charges found by perturbation theory with r²SCAN.", "By direction, the solution came to 0.50 W/(m K) along a, 0.68 along b and 0.59 along c.", "The heat capacity is 2.10 MJ/(m³ K). In displacements as large as classical thermal motion's, the cubic forces are 18% of the harmonic ones. The strongest bonds set that figure, which says little of a loosely held atom. Over all the modes, most of which carry little heat, the phonons' widths are on average 11.9% of their frequencies, and would be 5.3% without four-phonon scattering. Four-phonon collisions make 26% of the scattering of those that carry the heat.", "Half of the heat is carried by phonons below 29 cm⁻¹, and nine tenths below 502, in a spectrum that reaches 661 and whose widest gap runs from 568 to 638. Half is carried by free paths of over 4.4 nm, in modes that hold 1.0% of the heat capacity. Half is carried by phonons that are faster than 1.4 km/s, and half by those that live longer than 2.6 ps. These medians follow whichever modes still carry the heat, so more scattering can raise them.", "By frequency, in steps of 100 cm⁻¹ from zero, the shares of the heat are 82, 0, 0, 1, 6 and 10%, with 1% above 600. By branch, counted from the lowest at each wavevector, the first 6 carry 27, 16, 17, 7, 2 and 3%, and the other 78 together 28%.", "These are the 8 modes with the largest shares of the heat on this mesh of 175 wavevectors, each with its number of equivalent wavevectors, its frequency, speed and lifetime, and their joint share: branch 1 at q = (1/5, 1/7, 0), ×4, 11 cm⁻¹, 1.3 km/s, 22 ps, 3.6%; branch 3 at q = (1/5, 0, 0), ×2, 15 cm⁻¹, 2.2 km/s, 15 ps, 3.5%; branch 3 at q = (0, 1/7, 0), ×2, 20 cm⁻¹, 2.5 km/s, 8.5 ps, 3.1%; branch 1 at q = (1/5, 1/7, 1/5), ×8, 17 cm⁻¹, 1.4 km/s, 8.0 ps, 3.0%; branch 1 at q = (1/5, 0, 0), ×2, 8 cm⁻¹, 1.3 km/s, 33 ps, 2.5%; branch 3 at q = (1/5, 0, 1/5), ×4, 30 cm⁻¹, 2.6 km/s, 3.1 ps, 2.3%; branch 2 at q = (1/5, 1/7, 0), ×4, 15 cm⁻¹, 1.4 km/s, 11 ps, 2.2%; branch 1 at q = (0, 0, 1/5), ×2, 12 cm⁻¹, 1.4 km/s, 16 ps, 2.1%. The modes nearest Γ also stand for the longer waves that the mesh misses, so their shares, and those of the lowest frequencies, depend on the mesh. The four-phonon rates are sampled at random, so the lifetime and share of a mode that is scattered mostly that way can be far off.", "It would be 25% higher without four-phonon scattering, the same with one isotope of each element, and the same by relaxation times. Tunnelling between modes gives 46% of it, or 0.27 W/(m K), which is left out of the shares of the heat above. Our own correction for the longest sound waves, which phono3py's mesh samples poorly, gives 8% of the conductivity. In grains of 100 nm, whose walls scatter every phonon, it is 0.56 W/(m K), or 95% as much. That includes 0.27 W/(m K) of tunnelling, which was calculated again with the walls' scattering added to the modes' widths. Of the heat in those grains, tunnelling aside, half is carried below 30 cm⁻¹ and nine tenths below 510, and the lowest three branches carry 57%. With tunnelling, the conductivity within such a grain is 0.47 W/(m K) along a, 0.65 along b and 0.57 along c. Tunnelling isn't calculated again for the mean values without four-phonon scattering and with one isotope of each element, but is held at 0.27 W/(m K).", "By the fitted force constants, the lowest optical mode at Γ is 34 cm⁻¹, moving the atoms mostly along c, with 46% of its kinetic energy on Rb, 27% on Se and 27% on F (13% on F2 and 11% on F3); and the lowest mode of the waves that double the cell, at q = (1/2, 0, 0), is 21 cm⁻¹, moving the atoms mostly along c, with 36% of its kinetic energy on Rb, 34% on F (14% on F2 and 14% on F3) and 30% on Se. Under 40 cm⁻¹ the fit can be off by tens of cm⁻¹, and can hide a weak instability. A mode can be low because its atoms are heavy, so these shares needn't show which atom is held most loosely.", "At 300 K its phonons are strongly damped. Heat then also shifts their frequencies, which is left out, and can change the value by a third or more.", "A separate calculation of its harmonic spectrum, by frozen waves, found no imaginary mode at its own wavevectors."]}, "run_times": {"this_property": ["Drawing of randomly displaced supercells: 2 s on 4 vCPUs (AMD EPYC).", "r²SCAN single point, 46 runs: from 6 s (140 atoms, 1 k-point) to 62 s (140 atoms, 4 k-points) on 16 vCPUs, summing to 15 min.", "r²SCAN single point, 8 runs (84 atoms, 2 k-points): 19 to 47 s each on 4 vCPUs (Intel Xeon), summing to 3.7 min.", "r²SCAN DFPT permittivity and Born charges with their ground state (28 atoms, 24 k-points, further k-points of its own for the field's response): 42 s on 16 vCPUs (Intel Xeon).", "phono3py and FourPhonon, phonon Boltzmann transport with three-phonon scattering and randomly sampled four-phonon processes, after a fit of force constants to given forces (28 atoms, 175 three-phonon q-points): 5.0 min on 16 vCPUs (AMD EPYC).", "Together these used 5.9 vCPU-hours."]}}